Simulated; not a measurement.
{"formula": "CuInHfSe3", "space_group": "Cmcm", "property": "spin–orbit splittings at the band edges", "method": {"name": "r²SCAN with spin–orbit coupling", "program": "dft", "known_error": "In our tests on 11 semiconductors with no atom heavier than tellurium, r²SCAN's split-off energies were typically 5% under the measured ones (in Carrier and Wei, arXiv:cond-mat/0403409), while its gaps are usually too narrow, and its spin splittings have had only one test against measurement (Sakano et al., arXiv:1205.3005)."}, "notes": ["The bands, and so the gap, were made self-consistent with spin–orbit coupling, with no atom moved.", "The crystal has an inversion, which with time reversal keeps every level twofold, so no band's spins are split.", "Coordinates of k are in the reciprocal axes of the conventional cell.", "The remaining notes are on the crystal's structure and ground state.", "r²SCAN puts Cu's and Ag's filled d levels too high, so such a compound's gap is typically 0.6 to 1.1 eV too narrow, and can close."], "structure": {"cell": {"a": 3.826, "b": 14.474, "c": 10.104}, "sites": [["Cu", "4c", 0, 0.4624, 0.25], ["In", "4c", 0, 0.747, 0.25], ["Hf", "4a", 0, 0, 0], ["Se", "4c", 0, 0.0669, 0.25], ["Se", "8f", 0, 0.3731, 0.0497]], "relaxed_in": "r²SCAN", "starting_structure": "a calculated one from the Open Quantum Materials Database"}, "values": {"r²SCAN_gap_without_the_coupling_eV": 0.74, "r²SCAN_gap_with_the_coupling_eV": 0.69, "valence_top_at": "zone-boundary point k = (0, 1, 0)", "conduction_bottom_at": "Γ", "valence_spin_splitting_meV": 0, "valence_spin_splitting_coefficient_α_eV_Å": 0, "conduction_spin_splitting_meV": 0, "conduction_spin_splitting_coefficient_α_eV_Å": 0}, "ground_state": {"method": "r²SCAN", "program": "dft", "energy_above_hull_meV_per_atom": 74, "magnetic_order": "none"}, "notes_on_the_results": {"notes": ["Without the coupling, neither edge is a threefold level that lies clear of the other bands, so no split-off energy is given."]}, "run_times": {"this_property": ["r²SCAN+SOC single point with band energies (12 atoms, 81 k-points, with a search for the band edges over many further k-points): 24 s on 16 vCPUs (AMD EPYC)."]}}